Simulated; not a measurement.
{"material": "amorphous Al₅₀Hf₅₀ oxide", "family": "amorphous high-κ oxides", "design": {"base": "Al", "second": "Hf", "second_percent": 50, "third": null, "third_percent": 0, "fourth": null, "fourth_percent": 0, "nitrogen": 0}, "nominal_atomic_percent": {"Al": 18.18, "Hf": 18.18, "O": 63.64}, "method": "One cell of this glass, which learned potentials quenched from the melt and DFT then relaxed. One cell's values scatter about the glass's. Springs kept the hot anions from pairing. So fast a quench leaves more disorder than a real glass has, and the composition may really crystallise or unmix. VASP then calculated the cells in r²SCAN+rVV10 at one k-point, without spin. A cell counts as relaxed if no force is over 0.15 eV/Å. A learned potential proposes how the ions follow a strain or a field, and directions in which it slides are pinned. That can leave one cell's modulus a fifth too high. The moduli are Voigt's averages, an upper bound. Neighbours are counted within 1.32 times the cation's usual distance to its three nearest anions, and their means are over the cations. The mean bond length averages each kind of bond's median. The formation energy is from the elements' crystals and molecules, whose runs had their own cutoff and k-meshes, with no correction. The electrons' responses are plain r²SCAN's. The spectrum is of independent electrons on a finer mesh, with the empty bands raised by HSE06's shift. Tauc's line is fitted where α is 30,000 to 200,000 per cm, and no gap is given where it ends well below the cells' lowest transitions. The index is at 633 nm, from ε∞ in a finite field, with that spectrum's dispersion.", "check_against_measurements": {"summary": "Against measurements on dense films and bulk glasses of oxides and oxynitrides, this method's mean error, and its root-mean-square error in a change, were: density 1% low and 5% (45 cases); Young's modulus 18% low and 21% (29 cases); index 1% high and 3% (34 cases); dielectric constant κ 3% low and 37% (76 cases); Tauc gap 13% low and 23% (31 cases, and 1 with no value). Over amorphous materials of all sorts, they were 1% high and 2% for 50 bond lengths, and 1% high and 13% for 53 coordination numbers. No formation energy or thermal conductivity was compared.", "properties": {"density": {"bar": "met", "least_change_taken_as_resolved": "12%"}, "Young's modulus": {"bar": "missed, with an error in a change of 21% (23% among films), against a bar of 11% and 64% for predicting no change", "least_change_taken_as_resolved": "26%"}, "refractive index": {"bar": "missed, with an error in a change of 4.1% among films, against a bar of 3.5% and 19% for predicting no change", "least_change_taken_as_resolved": "7%"}, "dielectric constant κ": {"bar": "missed, with an error in a change of 37% (45% among films), against a bar of 15% and 90% for predicting no change", "least_change_taken_as_resolved": "57%"}, "Tauc gap": {"bar": "missed, with an error in a change of 23%, against a bar of 9% and 39% for predicting no change", "least_change_taken_as_resolved": "26%"}, "mean bond length": {"bar": "missed, with an error in a change of 2.7% among films, against a bar of 2% and 22% for predicting no change", "least_change_taken_as_resolved": "4%"}, "mean coordination number": {"bar": "missed, with an error in a change of 13% (15% among films), against a bar of 10% and 69% for predicting no change", "least_change_taken_as_resolved": "17%"}}}, "atoms_in_the_cell": {"Al": 18, "Hf": 18, "O": 63}, "density_g_per_cm3": 7.107, "youngs_modulus_gpa": 170.927, "mean_coordination": 5.639, "mean_bond_length_angstrom": 1.991, "formation_energy_ev_per_atom": -3.508, "bulk_modulus_gpa": 142.25, "shear_modulus_gpa": 65.754, "failures": [], "structure_from_the_learned_potential": {"cubic_cell_side_angstrom": 10.324, "positions_angstrom": {"Al": [[3.082, 9.534, 6.185], [2.488, 1.712, 9.919], [3.381, 3.023, 2.196], [4.625, 0.948, 3.97], [6.137, 7.657, 8.363], [8.549, 6.617, 9.183], [5.371, 6.545, 0.395], [3.64, 7.335, 2.742], [5.467, 3.298, 5.822], [8.752, 0.111, 4.443], [6.703, 4.83, 8.099], [4.825, 3.541, 10.146], [1.904, 5.51, 3.376], [5.784, 8.873, 5.259], [4.945, 1.136, 7.899], [9.956, 3.881, 8.995], [0.787, 9.006, 4.358], [9.659, 6.507, 4.865]], "Hf": [[2.171, 9.877, 1.741], [1.187, 2.08, 4.004], [6.628, 5.883, 3.739], [7.628, 1.836, 9.214], [9.612, 1.367, 1.404], [10.081, 8.929, 9.411], [5.499, 9.965, 0.808], [1.242, 6.503, 7.134], [2.768, 3.331, 7.285], [8.838, 3.626, 5.803], [8.564, 8.217, 1.894], [9.292, 4.669, 2.006], [4.264, 6.055, 5.953], [6.828, 2.377, 2.574], [2.949, 8.786, 9.029], [7.711, 9.817, 7.133], [2.127, 5.323, 10.301], [0.362, 1.005, 7.026]], "O": [[5.732, 2.259, 4.358], [2.438, 5.131, 6.259], [7.704, 3.734, 1.415], [5.256, 4.74, 4.728], [0.137, 4.851, 0.349], [4.008, 8.847, 1.851], [4.284, 5.228, 10.116], [5.903, 8.833, 7.013], [10.045, 7.167, 8.273], [7.839, 8.271, 8.555], [7.405, 1.219, 0.776], [1.639, 1.853, 8.386], [9.396, 8.834, 3.684], [9.416, 9.906, 6.085], [10.297, 2.959, 2.625], [7.905, 4.014, 3.937], [0.589, 7.586, 5.487], [1.622, 10.238, 5.473], [1.525, 8.718, 0.213], [5.025, 3.099, 1.57], [9.477, 2.71, 7.562], [4.875, 8.037, 9.649], [1.293, 4.484, 8.456], [2.673, 3.305, 0.579], [7.161, 9.88, 5.034], [0.647, 0.359, 3.092], [9.086, 0.286, 8.543], [7.033, 3.819, 6.595], [5.902, 0.479, 9.322], [8.315, 1.066, 3.034], [9.646, 1.803, 5.102], [4.568, 4.327, 7.147], [9.325, 7.321, 0.29], [10.011, 5.205, 6.062], [8.064, 6.289, 2.317], [6.781, 8.57, 1.277], [4.284, 2.016, 6.415], [1.195, 9.53, 8.095], [5.198, 6.435, 2.144], [5.559, 0.63, 2.516], [7.95, 6.684, 4.952], [6.761, 6.272, 9.645], [2.338, 6.812, 8.948], [5.413, 7.342, 4.613], [3.443, 0.178, 0.063], [9.394, 2.546, 10.07], [8.545, 4.958, 8.544], [2.447, 6.154, 1.771], [2.367, 3.803, 3.4], [3.057, 7.815, 6.745], [1.975, 8.459, 3.181], [1.228, 1.135, 0.736], [6.371, 3.462, 9.243], [9.46, 9.751, 0.875], [3.141, 6.413, 4.192], [3.722, 10.163, 7.703], [5.943, 6.284, 7.298], [3.103, 1.431, 3.078], [6.79, 1.265, 7.3], [4.329, 9.839, 4.937], [3.997, 2.403, 9.0], [1.547, 2.51, 5.929], [0.154, 5.742, 3.443]]}}, "structure_relaxed_by_dft": {"cubic_cell_side_angstrom": 10.321, "positions_angstrom": {"Al": [[3.083, 9.541, 6.183], [2.488, 1.714, 9.922], [3.381, 3.019, 2.197], [4.624, 0.945, 3.971], [6.139, 7.662, 8.356], [8.547, 6.608, 9.178], [5.378, 6.564, 0.401], [3.634, 7.337, 2.754], [5.474, 3.295, 5.825], [8.755, 0.107, 4.443], [6.684, 4.83, 8.089], [4.815, 3.552, 10.143], [1.903, 5.499, 3.384], [5.783, 8.871, 5.254], [4.941, 1.143, 7.888], [9.955, 3.88, 9.006], [0.796, 9.02, 4.35], [9.658, 6.521, 4.865]], "Hf": [[2.178, 9.873, 1.739], [1.193, 2.068, 4.01], [6.622, 5.876, 3.739], [7.619, 1.843, 9.21], [9.606, 1.363, 1.402], [10.066, 8.928, 9.407], [5.506, 9.965, 0.795], [1.24, 6.515, 7.131], [2.763, 3.329, 7.289], [8.846, 3.629, 5.802], [8.557, 8.205, 1.891], [9.291, 4.655, 2.02], [4.263, 6.052, 5.957], [6.827, 2.362, 2.578], [2.944, 8.792, 9.028], [7.695, 9.828, 7.128], [2.124, 5.328, 10.298], [0.359, 1.008, 7.03]], "O": [[5.738, 2.254, 4.361], [2.445, 5.13, 6.286], [7.72, 3.702, 1.41], [5.256, 4.733, 4.733], [0.134, 4.844, 0.357], [4.012, 8.826, 1.821], [4.281, 5.245, 10.116], [5.897, 8.838, 7.008], [10.046, 7.157, 8.279], [7.846, 8.268, 8.535], [7.389, 1.206, 0.775], [1.634, 1.849, 8.392], [9.401, 8.82, 3.68], [9.415, 9.912, 6.085], [10.299, 2.947, 2.629], [7.909, 4.013, 3.931], [0.597, 7.598, 5.483], [1.627, 10.256, 5.472], [1.52, 8.721, 0.21], [5.027, 3.09, 1.564], [9.472, 2.716, 7.561], [4.878, 8.05, 9.64], [1.292, 4.477, 8.468], [2.683, 3.307, 0.577], [7.161, 9.88, 5.032], [0.652, 0.339, 3.103], [9.066, 0.289, 8.538], [7.04, 3.833, 6.586], [5.913, 0.474, 9.295], [8.32, 1.059, 3.034], [9.644, 1.803, 5.097], [4.583, 4.32, 7.156], [9.318, 7.316, 0.29], [10.012, 5.215, 6.06], [8.059, 6.278, 2.313], [6.77, 8.542, 1.262], [4.273, 2.019, 6.401], [1.187, 9.52, 8.087], [5.196, 6.422, 2.151], [5.558, 0.613, 2.52], [7.948, 6.689, 4.949], [6.754, 6.282, 9.627], [2.34, 6.817, 8.946], [5.406, 7.344, 4.602], [3.452, 0.193, 0.075], [9.397, 2.533, 10.064], [8.539, 4.948, 8.549], [2.435, 6.148, 1.78], [2.367, 3.791, 3.405], [3.063, 7.822, 6.741], [2.012, 8.467, 3.197], [1.233, 1.137, 0.746], [6.36, 3.468, 9.244], [9.458, 9.741, 0.88], [3.14, 6.396, 4.2], [3.711, 10.175, 7.703], [5.944, 6.293, 7.283], [3.106, 1.422, 3.072], [6.779, 1.294, 7.284], [4.328, 9.836, 4.936], [3.997, 2.405, 8.995], [1.529, 2.529, 5.934], [0.153, 5.738, 3.451]]}}, "run_times": ["melt and quench on the learned potential PET-MAD-S 1.6 (with VASP's single points, to correct its pressure), 6 runs (99 atoms): 3,364 to 6,423 s each on 4 vCPUs (AMD EPYC, Intel Xeon).", "r²SCAN+rVV10 relaxation in VASP, 6 runs (99 atoms): 219 to 414 s each on 16 vCPUs (AMD EPYC, Intel Xeon).", "r²SCAN response to a field in VASP, 4 runs (99 atoms): 849 to 1,411 s each on 16 vCPUs (AMD EPYC, Intel Xeon).", "r²SCAN+rVV10 force constants in VASP, 4 runs (99 atoms): 440 to 709 s each on 16 vCPUs (AMD EPYC, Intel Xeon).", "r²SCAN+rVV10 elastic constants in VASP, 6 runs (99 atoms): 733 to 1,161 s each on 16 vCPUs (AMD EPYC).", "HSE06 levels in VASP, 4 runs (99 atoms): 111 to 274 s each on 16 vCPUs (AMD EPYC, Intel Xeon).", "r²SCAN optical spectrum in VASP, 4 runs (99 atoms): 418 to 711 s each on 16 vCPUs (AMD EPYC, Intel Xeon)."]}